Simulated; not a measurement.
{"material": "amorphous Al₆₈Ba₃₂ oxide", "nominal_atomic_percent": {"Al": 29.06, "Ba": 13.68, "O": 57.26}, "how_its_cells_were_made": "The learned potential PET-MAD-S 1.6 cooled 6 melts of about 102 atoms (starting temperature 3700 to 4300 K) at 82 to 95 K/ps, with its pressure corrected to DFT's, to 45% of their starting temperature, and then to 300 K in a few ps. VASP, in r²SCAN+rVV10 without spin, then relaxed each glass's atoms and volume at 0 K. Springs kept the hot anions from pairing. So fast a quench leaves more disorder than a real glass has, and the composition may really crystallise or unmix.", "cell": "Number 5 of 6. One cell's values scatter about the glass's.", "atoms_in_the_cell": {"Al": 28, "Ba": 14, "O": 56}, "structure": {"method": "A learned potential's quench, last relaxed in r²SCAN+rVV10 by our DFT code.", "cubic_cell_side_angstrom": 11.469, "positions_angstrom": {"Al": [[5.3, 1.72, 10.57], [9.93, 10.98, 11.43], [1.27, 5.32, 1.08], [10.8, 7.48, 5.95], [9.88, 8.23, 1.04], [5.05, 9.78, 2.91], [3.57, 6.13, 7.3], [5.56, 7.61, 8.9], [10.76, 6.1, 3.73], [2.8, 0.62, 10.26], [6.1, 9.93, 7.06], [8.99, 1.55, 2.27], [1.17, 5.56, 6.79], [8.54, 4.15, 5.26], [8.34, 6.52, 10.24], [10.02, 1.51, 5.19], [9.99, 5.34, 7.9], [7.27, 11.33, 9.95], [6.13, 3.0, 2.0], [3.27, 10.84, 5.28], [4.41, 8.39, 5.47], [3.36, 2.85, 1.1], [7.49, 10.32, 1.38], [11.05, 3.49, 3.24], [4.89, 9.9, 11.19], [3.98, 1.29, 3.56], [0.6, 11.42, 9.56], [0.24, 10.56, 6.62]], "Ba": [[7.75, 5.84, 2.32], [0.91, 7.95, 9.98], [2.15, 3.89, 9.61], [7.17, 6.91, 6.01], [9.06, 9.64, 4.09], [6.73, 0.87, 5.21], [9.83, 3.24, 10.99], [9.11, 9.29, 8.14], [6.61, 4.16, 8.9], [1.67, 2.16, 6.49], [1.03, 0.55, 1.64], [4.4, 4.46, 4.39], [1.71, 8.51, 2.82], [4.56, 6.47, 0.55]], "O": [[9.56, 7.09, 4.76], [0.06, 4.49, 7.63], [9.16, 5.16, 9.41], [1.88, 6.97, 0.91], [7.85, 2.8, 1.83], [11.08, 9.16, 5.78], [10.85, 9.71, 0.78], [5.05, 2.37, 0.73], [3.73, 10.99, 3.38], [4.46, 0.09, 10.52], [1.82, 10.66, 10.64], [6.57, 10.67, 2.81], [4.43, 9.3, 1.32], [8.31, 8.79, 1.64], [4.5, 2.78, 9.49], [7.31, 7.3, 8.96], [2.45, 1.83, 0.01], [10.55, 2.38, 1.95], [4.72, 6.04, 8.64], [9.75, 4.56, 3.9], [2.72, 4.64, 6.67], [6.98, 4.71, 4.7], [9.17, 0.77, 3.81], [2.0, 6.75, 7.84], [0.31, 4.75, 11.22], [5.52, 2.09, 3.38], [9.63, 7.51, 10.93], [10.62, 7.28, 2.36], [11.02, 0.72, 10.79], [2.87, 9.04, 5.0], [5.34, 8.37, 3.94], [7.0, 1.58, 10.18], [2.84, 4.47, 0.84], [5.56, 4.65, 2.15], [7.54, 9.65, 6.1], [6.64, 10.78, 8.44], [5.31, 8.38, 7.32], [1.73, 1.18, 8.95], [4.87, 10.38, 5.92], [0.5, 4.93, 2.72], [8.89, 10.72, 10.1], [8.72, 5.0, 6.78], [10.52, 0.33, 6.34], [8.69, 2.5, 5.73], [4.32, 6.64, 5.8], [11.41, 2.43, 4.56], [4.78, 8.49, 10.18], [0.11, 10.24, 8.39], [8.81, 0.12, 1.21], [0.48, 6.28, 5.24], [7.19, 5.7, 11.27], [6.58, 10.43, 11.36], [10.48, 7.03, 7.61], [3.74, 1.25, 5.27], [2.85, 2.25, 2.66], [1.73, 11.17, 6.03]]}}, "density": {"method": "The volume that VASP's r²SCAN+rVV10 gave after the learned potential's quench.", "known_error": "It was 4% from the measured density (root mean square) in 45 oxide glasses and dense films.", "g_per_cm3": 3.93}, "thermal_conductivity": {"method": "Calculated by the harmonic theory of Allen and Feldman, in r²SCAN+rVV10 without spin, by our plane-wave PAW DFT code. That relaxed the cell's atoms again at its volume, to 0.003 eV/Å, and found its force constants by perturbation theory, at 500 eV and Γ. They were interpolated to 4×4×4 wavevectors, with the long-ranged forces of the Born charges. A mode's diffusivity sums its couplings to the others by the heat flux, and we gave that sum's delta function a Gaussian's standard deviation of 1.2 meV, which is four spacings of the lower half of the modes. The modes have Bose–Einstein statistics, and the structure is frozen at every temperature. Anharmonicity, the long free paths of sound waves, any electrons' heat and a film's interfaces are left out.", "known_error": "It usually reads low, and it failed its check on films. For about 55 bulk oxide glasses at room temperature, it gave a median 0.8 of the measured value, and 0.65 to 1.1 for eight in ten. About a quarter of those were measured as diffusivities, which we multiplied by our own heat capacities. For 19 oxide and nitride films the median was 0.8 too, but that range was 0.5 to 1.6, and it predicted the changes between one laboratory's films no better than assuming none. In–Zn and In–Ga–Zn oxides read 0.45 to 0.75, and no oxide of Hf or Zr could be checked. Other temperatures are nearly unchecked, and the cold values can be much lower still, as Si₃N₄'s was at 100 K.", "at_300_k_w_per_m_k": 0.669, "along_x_y_and_z_at_300_k_w_per_m_k": [0.687, 0.625, 0.695], "by_temperature_w_per_m_k": {"100 K": 0.334, "150 K": 0.462, "200 K": 0.554, "250 K": 0.62, "300 K": 0.669, "400 K": 0.731, "500 K": 0.768, "600 K": 0.79}}, "dielectric_response": {"method": "Perturbation theory in r²SCAN+rVV10 by our DFT code, on a shifted 2×2×2 mesh, with the ions' part from the harmonic modes at Γ. One soft mode can dominate that part in a cell.", "known_error": "These weren't themselves checked against measurements. In 356 oxide cells both constants were a median 2% above those of a method in VASP, whose static constant erred by about 25% against measured oxides. That one was 1.6 to 1.8 times too high for five of nine films with much La or Zr, and only 0.4 to 0.6 of the four highest measured constants, those of Nb₂O₅, SrTa₂O₆, LaLuO₃ and a bismuth borate.", "electronic_dielectric_constant": 2.88, "static_dielectric_constant": 12.6, "mean_born_charges_e": {"Al": 2.53, "Ba": 2.6, "O": -1.91}}, "run_times": ["r²SCAN+rVV10 relaxation, perturbation theory with a field and Allen–Feldman sums in our DFT code (98 atoms): 398 s on 16 vCPUs (AMD EPYC)."]}